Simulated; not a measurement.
{"formula": "NaMg4As3", "space_group": "R-3m", "property": "relaxed structure and formation energy", "method": {"name": "r²SCAN", "program": "dft", "known_error": "On compounds other than oxides and halides in our tests, it missed measured formation enthalpies by 0.06 eV per atom and volumes by 1.6% on average. Its competing phases and elements may have used any of our builds. Put on one zero, their energies agreed within 0.13 meV per atom in nine of ten, but about one magnetic run in fifty ended in another state."}, "notes": ["A learned potential took the relaxation's first steps, and DFT finished it. No distortion of lower symmetry was looked for, except any that an order of spins or orbitals brings, so the crystal may be unstable against one.", "The hull is built from a list of measured and predicted phases of these elements, in the same method. Most of those were relaxed by a learned potential and then loosely by DFT, which in a few left the potential's cell as it was.", "A label such as Mg1 counts that element's sites, in the structure's order.", "The formation energy is relative to bcc Na, hcp Mg and black As (not its usual form).", "Our list of phases has no other structure of this formula, so none was compared.", "The gap in r²SCAN is typically 20 to 30% too narrow, by our tests."], "structure": {"cell": {"a": 4.381, "c": 33.428}, "sites": [["Na", "3a", 0, 0, 0], ["Mg", "6c", 0, 0, 0.1999], ["Mg", "6c", 0, 0, 0.4052], ["As", "3b", 0, 0, 0.5], ["As", "6c", 0, 0, 0.2764]], "relaxed_in": "r²SCAN", "before_relaxation": {"source": "a calculated one, made by putting other elements into a structure from the Materials Project or the Crystallography Open Database and relaxing it with the learned potential PET-OMat", "space_group": "R-3m", "cell": {"a": 4.418, "c": 33.752}, "sites": [["Na", "3a", 0, 0, 0], ["Mg", "6c", 0, 0, 0.1998], ["Mg", "6c", 0, 0, 0.406], ["As", "3b", 0, 0, 0.5], ["As", "6c", 0, 0, 0.2763]]}}, "values": {"formation_energy_eV_per_atom": -0.769, "energy_above_hull_meV_per_atom": 24, "cohesive_energy_eV_per_atom": 2.84, "band_gap_eV": 1.47, "gap_is_direct": true, "least_direct_gap_eV": 1.47, "density_g_per_cm3": 3.09, "volume_Å3_per_atom": 23.15, "magnetic_order": "none", "dimensions_of_bonding": 3, "is_polar": false, "nearest_neighbours_Å": {"Mg–As": 2.56, "Na–As": 3.16}, "neighbours": {"Na": "6 As at 3.16 Å [NaAs₆ octahedron]", "Mg1": "4 As (1 at 2.56 and 3 at 2.76 Å) [MgAs₄ tetrahedron, angles 105 to 114°]", "Mg2": "4 As (3 at 2.58 and 1 at 3.17 Å) [MgAs₄ tetrahedron, uneven bonds, angles 101 to 116°]", "As1": "8 Mg (6 at 2.76 and 2 at 3.17 Å)", "As2": "4 Mg (1 at 2.56 and 3 at 2.58 Å) and 3 Na at 3.16 Å"}, "shortest_distances_of_other_pairs_Å": {"Mg–Mg": 3.26, "Na–Mg": 3.49}, "lowest_mixture_of_other_formulas": [{"formula": "Mg3As2", "space_group": "Ia-3", "share_of_atoms": 0.625, "formation_energy_eV_per_atom": -0.794, "structure_is_from": "the Materials Project"}, {"formula": "NaMgAs", "space_group": "P4/nmm", "share_of_atoms": 0.375, "formation_energy_eV_per_atom": -0.792, "structure_is_from": "the Materials Project"}], "energy_above_that_mixture_meV_per_atom": 24}, "notes_on_the_results": {"notes": ["Through its 6 As, Na shares edges with 6 Na and 6 Mg, and corners with 12 Mg. Through its 4 As, Mg1 shares edges with 6 Mg, and corners with 3 Na and 12 Mg (Mg–As–Mg 105 to 180°). Through its 4 As, Mg2 shares edges with 3 Na and 3 Mg, and corners with 3 Na and 10 Mg (Mg–As–Mg 114 to 180°).", "The relaxed crystal is itself among the listed phases, one built by analogy with a form of NaZn₄As₃.", "No moments survive from a start with parallel spins.", "The band gap is direct, at Γ."]}, "run_times": {"relaxation_and_ground_state": ["The learned potential PET-MAD, first guess at the structure, which DFT may not use (8 atoms): 11 s on 4 vCPUs (Intel Xeon).", "r²SCAN single point, 2 runs (8 atoms): 5 s (338 k-points) and 8 s (64 k-points, spin-polarised) on 4 vCPUs.", "r²SCAN relaxation (8 atoms, 64 k-points, 6 steps): 8 s on 4 vCPUs (Intel Xeon 6975P-C).", "r²SCAN single point with band energies, 2 runs (8 atoms, 64 k-points): 5 s (bands at 14 k-points) and 6 s (bands at 48 k-points) on 4 vCPUs (Intel Xeon 6975P-C).", "Together these used 2.9 vCPU-minutes."]}}